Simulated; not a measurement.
{"formula": "YBiNi2O6", "space_group": "R3", "property": "electric field gradients and quadrupole couplings", "method": {"name": "r²SCAN+U (U = 2.4 eV on Ni)", "program": "our DFT code", "known_error": "In our tests on 74 crystals, none a known magnet or with a U, 83 quadrupole couplings lay typically 10% from the measured ones, but small ones can be far off, and in four salts with nearly degenerate d orbitals Fe's Mössbauer splittings were mostly 1.6 to 3 times too large."}, "notes": ["The gradients are for atoms at rest. Vzz is the tensor's principal value of largest size. A coupling is the size of eQVzz/h, for the isotope's tabulated quadrupole moment Q (Stone, IAEA, INDC(NDS)-0833, 2021, and for Bi arXiv:2503.19488). A site's number counts its element's sites in the structure's order. The gradients are calculated with harder PAW data than usual, which can change the gradients at elements other than Bi by about a tenth.", "Spin–orbit coupling is left out, which can move the gradients at and beside Bi. In our tests it moved some heavy elements' by next to nothing, and Bi's in Bi₂Se₃ by over half.", "The gradients are those of the magnetic state, whose order, uneven filling of the orbitals or slight distortion can give a site a gradient or an asymmetry that the structure's symmetry forbids. Where it makes a site's atoms differ, the largest is given. An NQR line leaves out the hyperfine field of that order, which would split it.", "The remaining notes are on the crystal's structure and ground state.", "In our tests on oxides of divalent Mn or Ni, the gap in r²SCAN with a U was mostly too narrow, by up to 1.8 eV.", "r²SCAN+U can choose the wrong magnetic order, or give one to a crystal that really has none."], "caution": "Some of these results are doubtful; see the notes after them.", "structure": {"cell": {"a": 5.374, "c": 14.348}, "sites": [["Y", "3a", 0, 0, 0], ["Bi", "3a", 0, 0, 0.4895], ["Ni", "3a", 0, 0, 0.2853], ["Ni", "3a", 0, 0, 0.7881], ["O", "9b", 0.0151, 0.3148, 0.8824], ["O", "9b", 0.0247, 0.6285, 0.0532]], "relaxed_in": "r²SCAN+U (U = 2.4 eV on Ni)", "starting_structure": "a calculated one from the Alexandria database"}, "values": {"sites": {"Y": {"Vzz_1e21_V_per_m2": 7.06, "asymmetry": 0.0}, "Bi": {"Vzz_1e21_V_per_m2": 7.01, "asymmetry": 0.0, "Vzz_axis": "along c", "isotope": "209Bi", "quadrupole_coupling_size_MHz": 71.5, "highest_NQR_line_MHz": 11.9}, "Ni1": {"Vzz_1e21_V_per_m2": 0.076, "asymmetry": 0.0, "isotope": "61Ni", "quadrupole_coupling_size_MHz": 0.297, "highest_NQR_line_MHz": 0.148}, "Ni2": {"Vzz_1e21_V_per_m2": 0.3, "asymmetry": 0.0, "isotope": "61Ni", "quadrupole_coupling_size_MHz": 1.17, "highest_NQR_line_MHz": 0.587}, "O1": {"Vzz_1e21_V_per_m2": 10.1, "asymmetry": 0.69, "isotope": "17O", "quadrupole_coupling_size_MHz": 6.26, "highest_NQR_line_MHz": 1.74}, "O2": {"Vzz_1e21_V_per_m2": -6.74, "asymmetry": 0.61, "isotope": "17O", "quadrupole_coupling_size_MHz": 4.17, "highest_NQR_line_MHz": 1.18}}}, "ground_state": {"method": "r²SCAN+U", "program": "our DFT code", "energy_above_hull_meV_per_atom": 28, "magnetic_order": "ferrimagnetic"}, "notes_on_the_results": {"notes": ["By Löwdin's projections, Bi's p orbital along the axis of Vzz holds 0.57 electrons, and the two across it 0.57 each on average. These counts move charge from anions to cations, so they compare only between sites with like neighbours, and to about 0.03 electron. In our tests an imbalance of under 0.2 electron followed the gradient poorly.", "The gradient at Ni1 and Ni2 is less sure than the known error says. In our repeats of gradients over 0.3 × 10²¹ V/m² that passed our other checks, our DFT code's and VASP's sizes differed by over a quarter at 17 of 48 sites of Ni and 12 of 44 of Ir, against 4% of all others.", "The remaining notes are on the crystal's structure and ground state.", "Its opposed Ni moments are equal, as in an antiferromagnet, and it counts as ferrimagnetic only because no symmetry relates their sites."]}, "run_times": {"this_property": ["Our DFT code, r²SCAN+U single point with electric field gradients (10 atoms, 7×7×7 k-mesh, spin-polarised, 800 eV cutoff): 2.8 min on 4 vCPUs (AMD EPYC).", "Our DFT code, r²SCAN+U single point (10 atoms, 7×7×7 k-mesh, spin-polarised): 78 s on 4 vCPUs (AMD EPYC).", "Together these used 16 vCPU-minutes."]}}